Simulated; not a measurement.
{"subject": "Diffusion of one Fe adatom at a close-packed step of W(110)", "series": ["Adatoms at a close-packed step of W(110), in which the adatom changes", "Fe adatoms at a close-packed step of metals' bcc (110) faces, in which the substrate's metal changes"], "substrate": "The cell has W₈₀ and one adatom, in 10.95 × 11.83 Å at 90°, and is 24.8 Å high. It was cut from the bcc crystal (a = 3.162 Å in r²SCAN+rVV10), with close-packed rows along x, and its lowest 40 atoms are held. The slab is the vicinal (5 4 1) face, whose straight steps have no kinks and lie only four or five rows apart. The clean slab was relaxed in each semilocal method, also from one random shake, which found nothing lower by over 0.02 eV. No other reconstruction was tried, whatever the real face does.", "method": {"r²SCAN+rVV10": "Plane-wave PAW in the DFT code, with a cutoff of 510 eV (the middle of a smooth one), 3 × 3 k-points centred on Γ, Gaussian smearing of 0.15 eV extrapolated to zero, and a dipole correction. Spin is collinear, with a free moment. Each site and saddle is converged to 0.03 eV/Å on DFT's own forces, and each saddle's DFT curvature along its path is negative or nearly zero, unless a doubt says otherwise. Forces had an SCF tolerance of 1e-6 eV an atom, which is looser than the default. Each energy had the default, and the program's search for lower electronic states. In a magnetic slab that search keeps the order of the slab's moments.", "PBEsol": "Converged in the same way at its own lattice constant (-0.2%), with a cutoff of 420 eV. Its points began at r²SCAN+rVV10's, and it had no search of its own for other sites or paths.", "RPBE": "Converged in the same way at its own lattice constant (+1.1%), with a cutoff of 420 eV. r²SCAN+rVV10's points didn't give its barriers, so it had a search of its own, from those paths.", "search": "The learned potential PET-OMat-S v1.0.0, corrected to this case's 51 r²SCAN+rVV10 points, proposed the structures. From 26 unlike places it found 4 sites and traced 5 paths between sites, and 2 exchanges with one surface atom, of which DFT followed the lowest if it came within about 0.6 eV of the hops. Every energy here is DFT's, but which sites a saddle joins, and the stability of each point in other directions, rest on that corrected potential.", "left_out": "The energies have no zero-point or thermal part, and no spin–orbit coupling. The cell is neutral, and the surface has no defects but those named."}, "known_errors": ["Against 5 measured barriers along steps, r²SCAN+rVV10's median error is 35% (0.27 eV), and against 10 measured Ehrlich–Schwoebel barriers it is 0.15 eV (120% of their mean size), with 0.68 eV the worst. PBEsol's are 39% and 136%, and RPBE's 30% and 98%. Always guessing the median measured value would err by 18% and 0.05 eV (44%), so both miss our marks. It was noticed afterwards that one measured descent probably counts from a trap at the step's brink. Counted so, r²SCAN+rVV10's median error falls to 0.10 eV (85%), which still misses. Real steps have kinks, at which descent can be easier. On flat faces, mostly of metals, r²SCAN+rVV10's barriers have a median error of 26% against 87 measurements, which misses our mark of 20%.", "Against 26 measured adsorption energies of metal atoms, nearly all on metals, r²SCAN+rVV10's median error is 26% (0.53 eV; always guessing the measured median gives 15%), and it binds too strongly in 21. That misses our mark of 10%.", "A harder search from other starts, begun on another potential, was made for 7 random cases of this sort (1 slower one had not ended, and may do worse). It changed none of 27 barriers by over 0.03 eV, and 1 more had a value in only one of the searches. Rearranged structures are only met by chance, and it met one over 0.1 eV below the usual search's lowest in none of those cases.", "In 4 random cases at steps, one more layer with a finer k-mesh and more vacuum changed barriers by a mean of 0.02 eV (4% of their mean size) and at most 0.05 eV, and adsorption energies by a mean of 0.01 eV (1% or less of their mean size) and at most 0.01 eV. It changed one case's Ehrlich–Schwoebel barriers by more, from +0.09 to -0.06 eV by a hop, and from -0.07 to -0.16 by exchange. Wider terraces weren't tried. "], "meanings": "An adsorption energy is from the clean slab and the free atom, and is negative where the atom binds. The terrace's hop runs along the step, between the first and second rows behind the edge's own. A barrier for descending counts from the lowest site at the brink, or from the terrace's if the brink has none. An Ehrlich–Schwoebel barrier is the descent's saddle less that of the terrace's hop. In an exchange the adatom takes the place of an atom of the edge, and pushes it out to the step's foot. Exchange on the terrace and along the foot isn't covered, though on some (100) faces it is the terrace's easier move.", "doubts": ["Some of these results are doubtful; see the notes after them."], "energies_eV": {"barrier for hopping on the terrace": {"r²SCAN+rVV10": 0.509, "PBEsol": 0.615, "RPBE": 0.514}, "barrier for hopping along the step's foot": {"r²SCAN+rVV10": 0.587, "PBEsol": 0.566, "RPBE": 0.51}, "barrier for descending by a hop": {"r²SCAN+rVV10": 1.068, "PBEsol": 1.13, "RPBE": 0.945}, "Ehrlich–Schwoebel barrier, by a hop": {"r²SCAN+rVV10": 0.824, "PBEsol": 0.81, "RPBE": 0.693}, "barrier for descending by exchange": {"r²SCAN+rVV10": 1.629, "PBEsol": 1.322, "RPBE": 1.423}, "Ehrlich–Schwoebel barrier, by exchange": {"r²SCAN+rVV10": 1.384, "PBEsol": 1.003, "RPBE": 1.171}, "energy at the step's foot, from the terrace": {"r²SCAN+rVV10": -0.499, "PBEsol": -0.408, "RPBE": -0.324}, "adsorption energy at the step's foot": {"r²SCAN+rVV10": -5.043, "PBEsol": -5.632, "RPBE": -4.415}}, "agreement_between_methods": ["The barrier for hopping along the step's foot spans 0.077 eV among these 3 methods, or 14% of their mean size.", "The adsorption energy at the step's foot spans 1.217 eV among these 3 methods, or 24% of their mean size.", "Of descent by a hop and descent by exchange, descent by a hop is lower in r²SCAN+rVV10, PBEsol and RPBE.", "They agree on the sign of each energy that more than one of them gives."], "rates_per_second": {"about": "At 25, 100, 250 and 400 °C, for crossing one copy of that saddle from the site that its barrier counts from, by transition-state theory with no tunnelling or recrossing. Every method takes r²SCAN+rVV10's prefactors, which treat the adatom alone, on a held slab, as a quantum harmonic oscillator. The prefactors haven't been checked against measurements, and an error of 0.1 eV in a barrier changes a rate 49-fold at 25 °C and 5.6-fold at 400 °C.", "hopping on the terrace": {"prefactor": "1.5e12, 1.5e12, 1.5e12, 1.5e12 (from vibrations of 1.3, 4.8 and 6.6 THz at the site, and 4.1 and 6.5 THz across the saddle)", "r²SCAN+rVV10": "3.8e3, 2.1e5, 1.9e7, 2.4e8", "PBEsol": "6.2e1, 7.6e3, 1.8e6, 3.8e7", "RPBE": "3.2e3, 1.8e5, 1.7e7, 2.2e8", "fastest_over_slowest": "62, 27, 10, 6.2"}, "hopping along the step's foot": {"prefactor": "3.3e12, 3.2e12, 3.2e12, 3.2e12 (from vibrations of 3.0, 3.8 and 6.4 THz at the site, and 3.7 and 6.3 THz across the saddle)", "r²SCAN+rVV10": "3.9e2, 3.8e4, 7.2e6, 1.3e8", "PBEsol": "8.8e2, 7.4e4, 1.1e7, 1.9e8", "RPBE": "7.8e3, 4.2e5, 4.0e7, 4.9e8", "fastest_over_slowest": "20, 11, 5.5, 3.8"}, "descending by a hop": {"prefactor": "3.3e12, 3.3e12, 3.3e12, 3.3e12 (from vibrations of 1.9, 4.4 and 6.4 THz at the site, and 3.0 and 5.4 THz across the saddle)", "r²SCAN+rVV10": "3.0e-6, 1.2e-2, 1.7e2, 3.3e4", "PBEsol": "2.6e-7, 1.8e-3, 4.3e1, 1.1e4", "RPBE": "3.5e-4, 5.7e-1, 2.6e3, 2.7e5", "fastest_over_slowest": "1.3e3, 3.2e2, 61, 24"}, "descending by exchange": {"prefactor": "1.5e12, 1.5e12, 1.5e12, 1.5e12 (assumed to be that for hopping on the terrace, so these rates may be tenfold off or more)", "r²SCAN+rVV10": "4.5e-16, 1.5e-10, 3.1e-4, 9.7e-1", "PBEsol": "6.9e-11, 2.1e-6, 2.8e-1, 1.9e2", "RPBE": "1.4e-12, 9.3e-8, 3.0e-2, 3.4e1", "fastest_over_slowest": "1.5e5, 1.4e4, 9.1e2, 2.0e2"}}, "sites_and_saddles_in_r²SCAN+rVV10": {"terrace site": {"nearest_neighbours_A": "1 W at 2.43, 1 W at 2.44, 2 W at 2.85", "distance_beyond_the_edge's_row_A": -3.76, "height_over_the_edge's_row_A": 1.93, "most_displaced_atom_of_the_slab": "W, by 0.07 Å", "adatom's_Bader_charge_e": -0.03, "adatom's_Hirshfeld_moment_muB": 2.9, "cell's_moment_muB": 2.36, "change_in_the_work_function_eV": -0.32, "atoms_around_the_adatom_A": "Fe 0.00 0.00 0.00; W -0.91 -1.61 -1.58; W 0.91 0.93 -2.06; W 1.83 -1.56 -1.52; W -1.84 0.91 -1.98; W -0.02 -0.77 -3.94"}, "saddle on the terrace": {"energy_over_the_terrace_site_eV": 0.509, "nearest_neighbours_A": "1 W at 2.42, 1 W at 2.44", "distance_beyond_the_edge's_row_A": -3.76, "height_over_the_edge's_row_A": 2.05, "most_displaced_atom_of_the_slab": "W, by 0.06 Å", "adatom's_Bader_charge_e": 0.06, "adatom's_Hirshfeld_moment_muB": 3.07, "cell's_moment_muB": 2.77, "change_in_the_work_function_eV": -0.37, "adatom's_rough_share_of_the_motion_along_the_path": 0.96, "atoms_around_the_adatom_A": "Fe 0.00 0.00 0.00; W 0.48 -1.66 -1.70; W -0.52 0.94 -2.19; W 2.22 0.88 -2.13; W -2.25 -1.57 -1.66; W 3.20 -1.61 -1.68; W -3.24 0.91 -2.15"}, "site at the brink": {"energy_over_the_terrace_site_eV": 0.265, "nearest_neighbours_A": "1 W at 2.45, 1 W at 2.47, 1 W at 2.69", "distance_beyond_the_edge's_row_A": -1.33, "height_over_the_edge's_row_A": 1.92, "most_displaced_atom_of_the_slab": "W, by 0.07 Å", "adatom's_Bader_charge_e": -0.02, "adatom's_Hirshfeld_moment_muB": 2.97, "cell's_moment_muB": 2.5, "change_in_the_work_function_eV": -0.26, "atoms_around_the_adatom_A": "Fe 0.00 0.00 0.00; W 1.11 0.82 -2.03; W -0.72 -1.70 -1.63; W -1.64 0.81 -1.97; W 2.01 -1.64 -1.59; W 0.12 -0.92 -3.91; W 0.12 3.30 -2.49; W -3.45 -1.67 -1.63"}, "saddle of the descent by a hop": {"energy_over_the_terrace_site_eV": 1.333, "nearest_neighbours_A": "1 W at 2.43, 1 W at 2.48", "distance_beyond_the_edge's_row_A": 0.97, "height_over_the_edge's_row_A": 1.81, "most_displaced_atom_of_the_slab": "W, by 0.06 Å", "adatom's_Bader_charge_e": -0.01, "adatom's_Hirshfeld_moment_muB": 3.15, "cell's_moment_muB": 2.83, "change_in_the_work_function_eV": -0.29, "adatom's_rough_share_of_the_motion_along_the_path": 0.99, "atoms_around_the_adatom_A": "Fe 0.00 0.00 0.00; W 1.37 0.60 -1.92; W -1.45 0.61 -1.93; W 0.32 -1.20 -3.68; W 0.37 3.08 -2.36; W -0.56 1.36 -4.23; W 4.05 0.60 -1.94"}, "saddle of the descent by exchange": {"energy_over_the_terrace_site_eV": 1.893, "nearest_neighbours_A": "1 W at 2.34, 1 W at 2.51, 1 W at 2.53, 1 W at 2.76", "distance_beyond_the_edge's_row_A": -0.79, "height_over_the_edge's_row_A": 1.2, "most_displaced_atom_of_the_slab": "W, by 1.17 Å, with its neighbours 1 Fe at 2.34, 1 W at 2.43, 1 W at 2.63 Å", "adatom's_Bader_charge_e": -0.16, "adatom's_Hirshfeld_moment_muB": 2.8, "cell's_moment_muB": 2.02, "change_in_the_work_function_eV": -0.14, "adatom's_rough_share_of_the_motion_along_the_path": 0.35, "atoms_around_the_adatom_A": "Fe 0.00 0.00 0.00; W -0.31 -2.15 -0.86; W 1.40 1.53 -1.42; W -1.40 1.53 -1.44; W 2.36 -0.98 -1.03; W 0.39 -0.29 -3.21; W -3.06 -1.00 -1.06; W -2.32 -0.24 -3.31; W 1.38 -2.79 -2.78"}, "site at the step's foot": {"energy_over_the_terrace_site_eV": -0.499, "nearest_neighbours_A": "1 W at 2.43, 1 W at 2.66, 1 W at 2.72", "distance_beyond_the_edge's_row_A": 2.57, "height_over_the_edge's_row_A": -0.13, "most_displaced_atom_of_the_slab": "W, by 0.08 Å", "adatom's_Bader_charge_e": 0.04, "adatom's_Hirshfeld_moment_muB": 3.07, "cell's_moment_muB": 2.68, "change_in_the_work_function_eV": -0.09, "atoms_around_the_adatom_A": "Fe 0.00 0.00 0.00; W 0.81 0.76 -2.16; W -1.04 -1.79 -1.67; W -0.98 2.52 -0.34; W -1.97 0.73 -2.07; W 1.69 -1.78 -1.67; W 1.75 2.49 -0.35; W 3.52 0.74 -2.10; W -0.16 -0.94 -4.07"}, "saddle along the step's foot": {"energy_over_the_terrace_site_eV": 0.089, "nearest_neighbours_A": "1 W at 2.42, 1 W at 2.58, 1 W at 2.65", "distance_beyond_the_edge's_row_A": 2.59, "height_over_the_edge's_row_A": -0.04, "most_displaced_atom_of_the_slab": "W, by 0.07 Å", "adatom's_Bader_charge_e": 0.11, "adatom's_Hirshfeld_moment_muB": 3.17, "cell's_moment_muB": 2.83, "change_in_the_work_function_eV": -0.11, "adatom's_rough_share_of_the_motion_along_the_path": 0.94, "atoms_around_the_adatom_A": "Fe 0.00 0.00 0.00; W -0.53 0.76 -2.24; W 0.43 -1.81 -1.79; W 0.51 2.56 -0.42; W 2.23 0.74 -2.17; W -2.29 -1.78 -1.77; W -2.23 2.54 -0.44; W -3.25 0.74 -2.17; W 3.17 -1.78 -1.80; W 3.22 2.55 -0.43"}}, "clean_surface": {"work_function_eV": {"r²SCAN+rVV10": 4.75, "PBEsol": 4.71, "RPBE": 4.47}, "largest_Hirshfeld_moment_of_an_atom_muB": {"r²SCAN+rVV10": 0.26, "PBEsol": 0.0, "RPBE": 0.0}}, "free_atom": {"moment_muB": {"r²SCAN+rVV10": 4.0, "PBEsol": 4.0, "RPBE": 4.0}}, "notes_on_the_results": {"doubts": ["The clean slab is magnetic in r²SCAN+rVV10 (up to 0.26 μB on an atom), but not in PBEsol and RPBE. That magnetism may be an error of the functional, which its values then carry."]}, "run_times": ["r²SCAN+rVV10 relaxation of a bulk metal in the DFT code (1 atoms): 9 s on 8 vCPUs (AMD EPYC).", "r²SCAN+rVV10 relaxation of a clean slab (80 atoms): 2,432 s on 16 vCPUs (AMD EPYC).", "search for sites and paths on the learned potential PET-OMat-S v1.0.0 (81 atoms): 202 s on 8 vCPUs (AMD EPYC).", "r²SCAN+rVV10 single points that steer the search in the DFT code, 9 runs (81 atoms): 26 to 54 s each on one H100.", "search for sites and paths on the learned potential PET-OMat-S v1.0.0, corrected to the DFT points so far, 6 runs (81 atoms): 116 to 389 s each on 8 vCPUs (AMD EPYC, Intel Xeon).", "r²SCAN+rVV10 points that settle a minimum, and its search for lower states, in the DFT code, 3 runs (81 atoms): 78 to 107 s each on one H100.", "r²SCAN+rVV10 points that settle a saddle, and its search for lower states, in the DFT code, 4 runs (81 atoms): 101 to 354 s each on one H100.", "r²SCAN+rVV10 single point of a clean slab, with the search for lower states, in the DFT code (80 atoms): 4,054 s on 16 vCPUs (AMD EPYC).", "r²SCAN+rVV10 states of a free atom in the DFT code (1 atoms): 74 s on 8 vCPUs (AMD EPYC).", "r²SCAN+rVV10 single points for the adatom's vibrations in the DFT code, 6 runs (81 atoms): 63 to 71 s each on one H100.", "PBEsol relaxation of a bulk metal in the DFT code (1 atoms): 8 s on 8 vCPUs (AMD EPYC).", "PBEsol relaxation of a clean slab, 2 runs (80 atoms): 50 to 360 s each on 16 vCPUs (AMD EPYC).", "PBEsol single point of a clean slab, with the search for lower states, in the DFT code (80 atoms): 309 s on 16 vCPUs (AMD EPYC).", "PBEsol states of a free atom in the DFT code (1 atoms): 20 s on 8 vCPUs (AMD EPYC).", "PBEsol points that settle a minimum, and its search for lower states, in the DFT code, 3 runs (81 atoms): 36 to 41 s each on one H100.", "PBEsol points that settle a saddle, and its search for lower states, in the DFT code, 4 runs (81 atoms): 38 to 106 s each on one H100.", "RPBE relaxation of a bulk metal in the DFT code (1 atoms): 7 s on 8 vCPUs (AMD EPYC).", "RPBE relaxation of a clean slab, 2 runs (80 atoms): 54 to 325 s each on 16 vCPUs (AMD EPYC).", "RPBE single point of a clean slab, with the search for lower states, in the DFT code (80 atoms): 349 s on 16 vCPUs (AMD EPYC).", "RPBE states of a free atom in the DFT code (1 atoms): 76 s on 8 vCPUs (AMD EPYC).", "RPBE points that settle a minimum, and its search for lower states, in the DFT code, 3 runs (81 atoms): 44 to 55 s each on one H100.", "RPBE points that settle a saddle, and its search for lower states, in the DFT code, 5 runs (81 atoms): 56 to 124 s each on one H100.", "RPBE single points that steer the search in the DFT code, 3 runs (81 atoms): 11 to 20 s each on one H100."]}